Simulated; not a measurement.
{"subject": "Segregation of Zn in place of Si to the (011) twin boundary of TiSi2 (C54)", "series": ["Guests in place of Si at the (011) twin boundary of TiSi2 (C54), in which the guest changes", "Zn in place of Si at the grain boundaries of TiSi2 (C54), in which the boundary changes"], "method": "Plane-wave PAW r²SCAN, at a cutoff of 360 eV, with no spin–orbit coupling, zero-point energy or entropy. The periodic cell has 192 sites and one guest for every 1.13 nm² of the boundary, 11.2 Å from its images. Its size is fixed, and its second boundary, whose atoms are held, is 12.0 Å away. The learned potential PET-MAD proposed forms at the boundary from 20 starts. r²SCAN relaxed 2 of those forms, mostly the likeliest to be lowest. The perfect crystal, in a cell of 96 sites, was searched likewise. Throughout, the perfect crystal included, the guest replaces one Si atom. It may prefer another sort of site, which isn't compared here. A guest beside a vacancy wasn't tried, and a large one may lie lower there. Relaxations ran to 0.015 eV/Å, looser than the program's default, on 4 k-points with a Gaussian smearing of 0.25 eV. Each energy is a single point on 22 k-points, at a smearing of 0.15 eV, with a search for lower electronic states, extrapolated to no smearing. In those the program solves a few k-points and interpolates to the rest, which isn't its default, and the search's trials take a coarser mesh. The other cells' meshes are about as dense. The other methods are such single points on r²SCAN's lowest structures, scaled to their own volume of TiSi2: PBEsol (330 eV, lengths × 0.996) and RPBE (330 eV, lengths × 1.0114). Neighbours are an element's atoms up to 1.25 times as far as its nearest. A segregation energy is a form's energy less that of the guest's lowest form in the perfect crystal, so a negative one means that the boundary binds it. Whether the guest would dissolve or precipitate isn't tested.", "known_errors": "In our tests on 6 cases in conducting compounds, twice the area moved the lowest segregation energy by 0.03 eV on average (3% of the mean size, and at most 0.05 eV), and the change in the work of separation by 0.02 eV on average (2% of the mean size, and at most 0.03 eV). Harder searches on other potentials found a form over 0.05 eV lower, in the bulk or at the boundary, in 1 of 20 random cases, and on the faces in 1 of 20. The wider cells were of NiAl, RuAl and TiN, the searches were in those, ZrN and TaN, and neither had a silicide or an antisite.", "lab_check": "Too few measurements could be compared to pass or fail our segregation energies in conducting compounds. Against the only one, a loosely measured free energy in NiAl, r²SCAN bound the guest too strongly, by 438% of the measured size.", "clean_boundary": {"method": "r²SCAN", "crystal": "C54", "disorientation_deg": 88.03, "energy_J_m2": 0.273, "excess_volume_A": 0.12, "work_of_separation_J_m2": 3.71, "roomiest_hole_radius_A": 2.19, "roomiest_hole_radius_in_the_bulk_A": 1.74, "repeat_in_coincidence_cells": 1, "found_by": "A search of 1,394 trials on interatomic potentials, ranked by the learned PET-MAD, varied the grains' slide, the boundary's number of atoms and its repeat, at the crystal's composition. r²SCAN relaxed the lowest candidates, and this is the lowest of those that ended soundly, or the simplest that ties with it."}, "in_the_perfect_crystal": [{"form": "in place of Si", "r²SCAN": {"site_without_the_guest": {"neighbours": "5 Si at a mean 2.66 Å and 5 Ti at a mean 2.67 Å", "Voronoi_volume_A3": 13.9}, "guest_to_neighbours_A": {"Si": [2.53, 2.53, 2.69, 2.71, 2.72, 3.15, 3.15, 3.16], "Ti": [2.61, 2.61, 2.79, 2.79, 2.81]}, "guest_Voronoi_volume_A3": 14.1, "largest_move_of_the_host_A": 0.07, "guest_Bader_charge_e": -0.19}}], "at_the_boundary": [{"form": "in place of Si, 1.1 Å from the plane", "such_places_per_nm2": 14.13, "r²SCAN": {"site_without_the_guest": {"neighbours": "4 Si at a mean 2.55 Å and 5 Ti at a mean 2.67 Å", "Voronoi_volume_A3": 14.1}, "guest_to_neighbours_A": {"Si": [2.33, 2.51, 2.62, 2.66], "Ti": [2.54, 2.66, 2.73, 2.82, 2.89]}, "guest_Voronoi_volume_A3": 14.4, "largest_move_of_the_host_A": 0.09, "guest_Bader_charge_e": -0.24, "segregation_energy_eV": -0.19}}, {"form": "in place of Si, 2.0 Å from the plane", "such_places_per_nm2": 14.13, "r²SCAN": {"site_without_the_guest": {"neighbours": "5 Si at a mean 2.63 Å and 5 Ti at a mean 2.69 Å", "Voronoi_volume_A3": 14.1}, "guest_to_neighbours_A": {"Si": [2.47, 2.56, 2.6, 2.64, 2.71], "Ti": [2.64, 2.66, 2.8, 2.81, 2.81]}, "guest_Voronoi_volume_A3": 14.3, "largest_move_of_the_host_A": 0.1, "guest_Bader_charge_e": -0.24, "segregation_energy_eV": -0.09}}], "lowest_form": {"segregation_energy_eV": {"r²SCAN": -0.19, "PBEsol": -0.2, "RPBE": -0.16}, "agreement": "The methods agree on the sign. In r²SCAN, PBEsol and RPBE the boundary binds the guest. They span 0.04 eV, or 20% of the largest."}, "cohesion": {"method": "The cell is parted at the weakest cut that was found for the clean boundary (others may be as weak) by 13 Å of vacuum, with a dipole correction, and relaxed. The change in the work of separation is the guest's energy on the faces less that in its lowest form at the boundary (Rice and Wang's measure), so a positive one strengthens it and a negative one embrittles it. This is ideal brittle parting, with no plasticity, and it matters only as far as the guest gathers there. r²SCAN relaxed 4 of the potential's forms on the faces.", "lab_check": "Too few measurements could be compared to pass or fail our changes to cohesion in conducting compounds. r²SCAN had the right sign for 0 of 2 guests that mechanical tests find to strengthen NiAl's boundaries, or for 2 of 2 with the guest left where the cut finds it. No other compound was checked.", "doubts": ["Some of these results are doubtful; see the notes after them."], "with_the_guest_in_its_lowest_form_on_or_just_under_either_face": {"form": "in place of Si, 0.5 Å beyond the outermost plane of a face", "r²SCAN": {"site_without_the_guest": {"neighbours": "3 Si at a mean 2.34 Å and 3 Ti at a mean 2.76 Å"}, "guest_off_that_site_A": 0.64, "guest_to_neighbours_A": {"Si": [2.44, 2.46, 2.81], "Ti": [2.7, 2.7]}, "largest_move_of_the_host_A": 0.33, "guest_Bader_charge_e": -0.11, "change_in_work_function_eV": -0.05, "segregation_energy_eV": -1.12}, "change_in_work_of_separation_eV_per_guest": {"r²SCAN": -0.92, "PBEsol": -1.01, "RPBE": -1.02}, "at_this_coverage": {"r²SCAN": {"J_m2": -0.13, "percent_of_the_clean_work": -3.5}}, "agreement": "The methods agree on the sign. In r²SCAN, PBEsol and RPBE it lowers the work of separation of the boundary. They span 0.10 eV, or 10% of the largest."}, "with_the_guest_left_where_that_cut_finds_it": "the same form", "notes_on_the_results": {"doubts": ["Relaxed again without the guest, the host of the lowest form on the faces ends in another form, 0.14 eV below the clean parted cell in r²SCAN. The guest's energies there count from that host. If it takes that form only once the guest has gone, they're too high by as much."]}}, "structure": {"about": "The lowest form at the boundary, relaxed in r²SCAN, in Å, from the guest outwards. The boundary is normal to z.", "cell": [[9.558, 5.923, 0.0], [-9.558, 5.923, 0.0], [0.0, 0.0, 23.911]], "atoms": "Zn 0.00 0.00 0.00; Si 0.06 0.00 2.33; Si 1.20 2.03 -0.87; Ti -1.21 1.13 -1.93; Si -2.31 -0.92 -0.82; Ti 1.19 -2.05 1.20; Si 2.35 -0.94 -0.83; Ti 0.03 -1.92 -1.94; Ti -2.37 0.98 1.17; Ti 2.46 0.96 1.17; Si 1.19 0.17 -2.79; Si -1.16 -2.92 0.00; Si -1.16 2.94 -0.01; Si -1.19 -2.93 2.31; Si 1.20 2.02 3.15; Si -1.18 2.98 2.30; Si -2.36 -0.94 3.15; Si 2.41 -0.94 3.17; Si -1.19 -0.84 -3.88; Si 1.21 -3.91 -0.84; Ti 3.59 1.09 -1.88; Si -3.57 2.03 -0.85; Ti 1.17 3.92 1.16; Ti -3.60 -2.00 1.15; Si 0.02 2.13 -3.88; Ti -1.19 1.10 4.18; Ti 0.03 4.08 -1.88; Si -3.56 0.17 -2.82; Ti 0.03 -1.88 4.20; Si 3.58 -2.93 0.00; Si -2.39 -2.79 -2.83; Si 2.40 -2.80 -2.83; Si 3.58 2.98 -0.01; Si -4.74 0.03 0.00; Si 4.80 0.02 0.00; Si 2.39 3.13 -2.82; Si -2.39 3.15 -2.84; Si 1.21 -3.92 3.17; Si -3.58 2.02 3.16; Si 3.59 -2.94 2.32; Si 3.59 2.99 2.31; Ti 1.21 -1.77 -4.82; Si -4.75 0.02 2.31; Si 1.22 0.16 5.14; Ti -1.19 -4.82 -1.88; Si 4.81 0.02 2.31; Si 3.59 -0.84 -3.87; Ti -4.75 -1.86 -1.87; Si 0.02 -3.82 -3.89; Ti 4.80 -1.86 -1.87; Ti -2.38 1.20 -4.82; Ti 2.40 1.20 -4.82; Ti 3.59 1.10 4.19; Si 0.02 0.28 -5.78; Ti 0.03 4.06 4.19; Si 0.03 -5.90 0.00; Si -3.56 0.16 5.14; Ti -3.57 -1.77 -4.83; Si -2.38 -2.80 5.14; Si 2.41 -2.80 5.14; Si 0.03 -5.90 2.31; Si -1.18 -0.85 6.18; Ti -5.97 1.10 -1.88; Si 5.99 2.02 -0.84; Ti 5.95 -2.01 1.16; Si -2.38 3.13 5.14; Si 2.40 3.12 5.14; Ti 1.22 4.16 -4.83; Si -1.19 -2.69 -5.79; Si -4.76 2.12 -3.87; Ti -1.19 -4.83 4.19; Si -1.18 5.08 -3.88; Si 4.80 2.11 -3.87; Si 0.02 2.11 6.18; Ti -4.75 -1.86 4.19; Si 6.00 0.17 -2.83; Ti 4.81 -1.86 4.19; Si -1.18 3.24 -5.78; Si 5.99 2.02 3.15; Si -5.96 -0.85 -3.87; Si 3.60 -0.85 6.18; Si -7.14 -0.93 -0.84; Si -2.38 -0.74 -6.82; Si 0.02 -3.81 6.18; Si 2.39 -0.74 -6.82; Ti -7.11 0.96 1.16; Si 1.22 2.22 -6.82; Si 7.20 -0.95 -0.84; Si 3.59 -2.69 -5.78; Ti -5.97 1.09 4.19; Ti 7.23 0.96 1.15; Ti 1.21 -1.77 7.14; Si -4.76 0.27 -5.78; Si 4.79 0.28 -5.78; Si 3.59 3.23 -5.78; Ti -2.37 1.20 7.13; Ti 2.41 1.20 7.14; Si 1.22 -3.70 -6.83; Si -7.15 -0.94 3.16; Ti 5.99 -1.76 -4.83; Si 6.00 0.17 5.14; Si 7.20 -0.94 3.15; Ti 0.03 -1.67 -7.78; Ti -1.19 1.29 -7.77; Si -3.56 2.22 -6.83; Si -4.76 2.11 6.18; Si -1.18 5.08 6.18; Si 0.02 -5.65 -5.79; Si 0.02 0.27 8.09; Si 4.80 2.11 6.18; Ti -3.56 -1.77 7.14; Ti 1.21 4.15 7.14; Si -3.56 -3.70 -6.83; Si -1.18 -2.69 8.09; Si -5.96 -0.85 6.18; Ti 3.59 1.29 -7.78; Ti -7.15 1.19 -4.83; Ti 7.18 1.19 -4.83; Si -1.18 3.24 8.09; Si -8.33 0.17 -2.83; Ti 0.03 4.25 -7.78; Si 1.21 0.37 -8.81; Ti -1.19 -4.63 -7.78; Si 3.60 -2.69 8.09; Ti -4.75 -1.67 -7.77; Ti 4.81 -1.67 -7.77; Si -4.76 0.27 8.09; Si 4.80 0.27 8.09; Si 3.60 3.24 8.09; Si -2.38 -0.74 9.13; Si 2.40 -0.74 9.13; Si 1.22 2.22 9.13; Si -2.37 -2.59 -8.81; Ti 5.99 -1.77 7.14; Si 2.41 -2.59 -8.81; Si -3.57 0.37 -8.81; Si -2.36 3.33 -8.81; Si 2.41 3.33 -8.81; Si -1.19 -0.59 -9.65; Si -8.34 0.16 5.14; Si 0.02 -5.65 8.09; Ti -5.97 1.29 -7.77; Si -7.16 -0.74 -6.83; Si 1.22 -3.70 9.13; Si 7.18 -0.74 -6.82; Si 0.03 2.37 -9.65; Si -3.56 2.22 9.13; Ti -7.15 1.19 7.14; Ti 7.19 1.20 7.14; Ti 0.03 -1.67 10.08; Ti -1.19 1.29 10.08; Si 0.03 -3.55 -9.65; Si 3.59 -0.59 -9.65; Si -3.56 -3.70 9.13; Si 5.98 0.37 -8.81; Ti 3.59 1.29 10.08; Ti 0.03 4.25 10.08; Ti 1.17 -1.53 -10.80; Si -4.75 2.37 -9.65; Si 4.81 2.37 -9.65; Ti -2.33 1.43 -10.80; Ti -1.19 -4.63 10.08; Ti 2.45 1.43 -10.80; Si 1.21 0.37 11.12; Ti -4.75 -1.67 10.08; Ti 4.81 -1.67 10.08; Si -5.97 -0.59 -9.65; Ti -3.61 -1.53 -10.80; Si -7.16 -0.74 9.13; Si 7.18 -0.74 9.13; Si -2.37 -2.59 11.12; Si 2.41 -2.59 11.12; Si -3.57 0.37 11.12; Ti 1.17 4.39 -10.80; Ti -5.97 1.29 10.08; Si -2.36 3.33 11.12; Si 2.41 3.33 11.12; Si -1.19 -0.59 11.95; Si -8.35 0.37 -8.81; Si 0.03 2.37 11.95; Ti 5.95 -1.53 -10.80; Si 0.03 -3.55 11.95; Si 3.59 -0.59 11.95; Si 5.98 0.37 11.12; Si 8.37 -0.59 -9.65; Ti -7.11 1.43 -10.80; Ti 7.22 1.43 -10.80; Si -4.75 2.37 11.95; Si 4.81 2.37 11.95; Si -5.97 -0.59 11.95; Si -8.35 0.37 11.12; Si 8.37 -0.59 11.95"}, "run_times": ["relaxations with the learned potential PET-MAD, which propose the guest's sites, 3 runs (96 to 192 atoms): 63 to 310 s each on 16 vCPUs (AMD EPYC, Intel Xeon).", "r²SCAN relaxation, 15 runs (96 to 192 atoms): 70 to 1,415 s each on 8 vCPUs (AMD EPYC, Intel Xeon).", "r²SCAN single point, with a search for lower electronic states, in the DFT code, 2 runs (96 atoms): 284 s each on 8 vCPUs (AMD EPYC).", "PBEsol stresses of the perfect crystal, for its lattice, in the DFT code (6 atoms): 76 s on 16 vCPUs (AMD EPYC).", "PBEsol single point, with a search for lower electronic states, in the DFT code, 2 runs (96 atoms): 122 to 220 s each on 8 vCPUs (AMD EPYC).", "RPBE stresses of the perfect crystal, for its lattice, in the DFT code (6 atoms): 59 s on 16 vCPUs (AMD EPYC).", "RPBE single point, with a search for lower electronic states, in the DFT code, 2 runs (96 atoms): 164 to 185 s each on 8 vCPUs (AMD EPYC, Intel Xeon).", "r²SCAN single point, with a search for lower electronic states, in the DFT code, 4 runs (192 atoms): 32 to 62 s each on one H100.", "r²SCAN single point, with a search for lower electronic states, in the DFT code, 2 runs (192 atoms): 28 to 49 s each on one H200.", "PBEsol single point, with a search for lower electronic states, in the DFT code, 2 runs (192 atoms): 24 to 29 s each on one H200.", "PBEsol single point, with a search for lower electronic states, in the DFT code, 3 runs (192 atoms): 21 to 31 s each on one H100.", "RPBE single point, with a search for lower electronic states, in the DFT code, 3 runs (192 atoms): 23 to 26 s each on one H200.", "RPBE single point, with a search for lower electronic states, in the DFT code, 2 runs (192 atoms): 30 to 36 s each on one H100."]}